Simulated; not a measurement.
{"formula": "CeMn2B6", "space_group": "Immm", "property": "magnetic ground state among collinear orders", "method": {"name": "r²SCAN", "program": "dft", "known_error": "On metals of V to Ni other than oxides and halides in our tests, it told rightly whether a magnet has a net moment or is an antiferromagnet in 82 of 96, made strong magnets' net moments 14% too large on average, and gave moments to 13 of 22 that have no magnetic order. Its competing phases and elements may have used any of our builds. Put on one zero, their energies agreed within 0.13 meV per atom in nine of ten, but about one magnetic run in fifty ended in another state."}, "notes": ["The moments are spins alone, and a site's is that within a sphere whose radius is about 0.4 of its atom's shortest bond.", "A label such as B1 counts that element's sites, in the structure's order.", "r²SCAN leaves the 4f electron of trivalent Ce at the Fermi level, which can make an insulator a metal. A partly filled 4f shell has several states in r²SCAN, and a calculation can end in one that is up to 0.1 eV per atom above the lowest.", "Plain r²SCAN's moments in the antiferromagnetic metals that we tested were about right where the measured ones are large, but 1 to 2 μB too high where those are about 2 μB or less. Plain r²SCAN also gives moments, small or large, to many metals that have no magnetic order."], "caution": "Some of these results are doubtful; see the notes after them.", "values": {"magnetic_order": "antiferromagnetic", "kind_of_order_is_decided_in_this_method": true, "net_moment_μB_per_formula_unit": 0.0, "site_moments_μB": {"Ce": [0.04, -0.04], "Mn": [1.9, -1.9], "B1": [0.04, -0.04]}, "list_of_orders": [{"order": "the ground state's order (spins opposed in none of the Mn–Mn pairs at 2.58 Å, none at 3.10 Å, all at 3.88 Å and none at 5.68 Å)", "energy_meV_per_magnetic_atom": -107}, {"order": "spins opposed in all of the Mn–Mn pairs at 2.58 Å, none at 3.10 Å, all at 3.88 Å and all at 5.68 Å", "energy_meV_per_magnetic_atom": -53}, {"order": "spins opposed in all of the Mn–Mn pairs at 2.58 Å, none at 3.10 Å, none at 3.88 Å and all at 5.68 Å (1.4 μB on Mn)", "energy_meV_per_magnetic_atom": -12.4}, {"order": "parallel spins (0.4 μB on Ce and 1.4 μB on Mn)", "energy_meV_per_magnetic_atom": 0}]}, "structure": {"cell": {"a": 3.108, "b": 6.454, "c": 8.281}, "sites": [["Ce", "2a", 0, 0, 0], ["Mn", "4j", 0.5, 0, 0.3452], ["B", "4h", 0, 0.1418, 0.5], ["B", "8l", 0, 0.235, 0.3033]], "relaxed_in": "r²SCAN", "starting_structure": "a calculated one from the Alexandria database"}, "ground_state": {"method": "r²SCAN", "program": "dft", "energy_above_hull_meV_per_atom": 0}, "notes_on_the_results": {"notes": ["By their coarse meshes of k-points, the list's energies can be several meV off.", "Spins are parallel out to 3.11 Å, and opposed in all of the Mn–Mn pairs at 3.91 Å and in none at 4.03 Å. The spins form alternating (010) layers, 3.2 Å apart.", "This is the lowest state found from 20 collinear starts. The list's distances and energies, per Mn, are from rougher runs with fewer k-points, on the structure relaxed from parallel spins. With the two compared states relaxed and with the full k-points, this state lies 113 meV per Mn below parallel spins. The list leaves out further states, from −9.9 up."]}}